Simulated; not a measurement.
{"formula": "HgBeSe2", "space_group": "P-4m2", "property": "band gap under pressure", "method": {"name": "r²SCAN, from cells of slightly less and more volume with the shape and atoms relaxed, at 0 K", "program": "dft", "known_error": "In our tests of r²SCAN on nine mostly stiff crystals without moments, the gap's dE/d ln V was on average 1.0 eV from the measured one and its dE/dP 7 meV per GPa, though a soft crystal's error per GPa can be many times that."}, "notes": ["The slopes leave out spin–orbit coupling, which can change them."], "caution": "The crystal's structure or ground state is in some doubt; see the notes after the results.", "structure": {"cell": {"a": 3.915, "c": 5.918}, "sites": [["Hg", "1a", 0, 0, 0], ["Be", "1c", 0.5, 0.5, 0.5], ["Se", "2g", 0, 0.5, 0.3015]], "relaxed_in": "r²SCAN", "starting_structure": "a calculated one from the Open Quantum Materials Database"}, "values": {"gap_slope_with_pressure_meV_per_GPa": 37.3, "gap_slope_with_log_volume_eV": -2.33, "least_direct_gap_slope_with_log_volume_eV": -2.33, "hydrostatic_bulk_modulus_GPa": 62.6}, "ground_state": {"method": "r²SCAN", "program": "dft", "energy_above_hull_meV_per_atom": 78, "band_gap_eV": 0.97, "band_gap_with_spin_orbit_eV": 0.88, "magnetic_order": "none"}, "notes_on_the_results": {"notes": ["With 2% less and more volume (steps of 0.02 in ln V), and the shape and atoms relaxed, the pressure changes by +1.31 and −1.20 GPa, which is a bulk modulus of 62.6 GPa. Each 1% of volume changes a by 0.39% and c by 0.22%.", "The r²SCAN gap changes by +46 meV when squeezed and by −47 meV when stretched, so dE/d ln V is −2.33 eV and dE/dP is 37.3 meV per GPa.", "The gap stays direct, so the least direct gap has nearly the same slope.", "The remaining notes are on the crystal's structure and ground state.", "Without spin–orbit coupling, a narrow gap in r²SCAN of a compound of Sb, Te, Hg or Tl can be too wide as well as too narrow."]}, "run_times": {"this_property": ["r²SCAN relaxation in a fixed cell, 5 runs (4 atoms, 392 k-points): from 9 s (1 step) to 18 s (3 steps) on 4 vCPUs (AMD EPYC), summing to 65 s.", "r²SCAN single point with band energies, 3 runs (4 atoms, bands at 43 k-points): from 7 s (100 k-points) to 8 s (256 k-points) on 4 vCPUs (AMD EPYC), summing to 22 s.", "Together these used 5.8 vCPU-minutes."]}}